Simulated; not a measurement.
{"formula": "Bi2SnS4", "space_group": "C2/m", "property": "relaxed structure and formation energy", "method": {"name": "r²SCAN+rVV10", "program": "dft"}, "notes": ["A learned potential took the relaxation's first steps, and DFT finished it. No distortion of lower symmetry was looked for, except any that an order of spins or orbitals brings, so the crystal may be unstable against one.", "The values with spin–orbit coupling rest on a further run, with no atom moved. All the others leave it out. In our tests on four compounds of Pb, formation energies lay 0.12 eV per atom below measured enthalpies on average without the coupling, and 0.03 below with it.", "The hull is built from a list of measured and predicted phases of these elements, in the same method. Most of those were relaxed by a learned potential and then loosely by DFT, which in a few left the potential's cell as it was.", "Without spin–orbit coupling, which lowers free atoms of Tl, Pb, Bi and Po, the cohesive energy is too high.", "A label such as Bi1 counts that element's sites, in the structure's order.", "The formation energy is relative to rhombohedral Bi, grey Sn and orthorhombic S₈.", "Its two gaps alone don't show whether spin–orbit coupling has inverted the bands.", "Without spin–orbit coupling, the gap in r²SCAN+rVV10 of a compound of Pb, Bi or Po can be far wider than the real one, as it is in PbTe and Bi₂Te₃.", "With spin–orbit coupling a gap in r²SCAN+rVV10 is usually too narrow, unless the bands are inverted, so it needn't be nearer the real one than the gap without."], "caution": "Some of these results are doubtful; see the notes after them.", "structure": {"cell": {"a": 13.392, "b": 3.996, "c": 14.952, "beta": 116.84}, "sites": [["Bi", "4i", 0.2103, 0, 0.3654], ["Bi", "4i", 0.3456, 0, 0.145], ["Sn", "2a", 0, 0, 0], ["Sn", "2c", 0, 0, 0.5], ["S", "4i", -0.0005, 0, 0.8117], ["S", "4i", 0.1905, 0, 0.6931], ["S", "4i", 0.3308, 0, 0.9591], ["S", "4i", 0.389, 0, 0.5583]], "relaxed_in": "r²SCAN+rVV10", "before_relaxation": {"source": "a calculated one from the Open Quantum Materials Database", "space_group": "C2/m", "cell": {"a": 13.633, "b": 4.023, "c": 15.032, "beta": 116.68}, "sites": [["Bi", "4i", 0.2128, 0, 0.3657], ["Bi", "4i", 0.3464, 0, 0.1428], ["Sn", "2a", 0, 0, 0], ["Sn", "2c", 0, 0, 0.5], ["S", "4i", 0.0009, 0, 0.8117], ["S", "4i", 0.1894, 0, 0.6923], ["S", "4i", 0.3309, 0, 0.9578], ["S", "4i", 0.3854, 0, 0.5557]]}}, "values": {"formation_energy_eV_per_atom": -0.428, "energy_above_hull_meV_per_atom": 45, "cohesive_energy_eV_per_atom": 3.41, "band_gap_eV": 0.8, "gap_is_direct": false, "least_direct_gap_eV": 0.89, "density_g_per_cm3": 6.19, "volume_Å3_per_atom": 25.5, "magnetic_order": "none", "formation_energy_with_spin_orbit_eV_per_atom": -0.337, "band_gap_with_spin_orbit_eV": 0.22, "least_direct_gap_with_spin_orbit_eV": 0.49, "dimensions_of_bonding": 3, "is_polar": false, "nearest_neighbours_Å": {"Bi–S": 2.7, "Sn–S": 2.81}, "neighbours": {"Bi1": "6 S at 2.75 to 2.90 Å [BiS₆ octahedron, angles 86 to 97°]", "Bi2": "7 S (5 at 2.70 to 2.95 and 2 at 3.34 Å)", "Sn1 and Sn2": "6 S at 2.81 to 2.87 Å [SnS₆ octahedron, angles 82 to 98°]", "S1": "3 Bi (2 at 2.74 and 1 at 2.86 Å) and 1 Sn at 2.81 Å", "S2": "4 Bi (2 at 2.75 and 2 at 3.34 Å) and 1 Sn at 2.86 Å", "S3 and S4": "3 Bi at 2.70 to 2.95 Å and 2 Sn at 2.85 to 2.87 Å"}, "shortest_distances_of_other_pairs_Å": {"Bi–Bi": 4.0, "Sn–Sn": 4.0}, "lowest_mixture_of_other_formulas": [{"formula": "Bi2S3", "space_group": "Pnma", "share_of_atoms": 0.714, "formation_energy_eV_per_atom": -0.454, "structure_is_from": "the Materials Project"}, {"formula": "SnS", "space_group": "Pnma", "share_of_atoms": 0.286, "formation_energy_eV_per_atom": -0.522, "structure_is_from": "the Materials Project"}], "energy_above_that_mixture_meV_per_atom": 45}, "measured": ["Measured on SnBi2S4 (hexagonal): band gap 0.54 eV."], "notes_on_the_results": {"notes": ["In a separate calculation of its elastic constants at 0 K, a strain lowered the structure's energy, so it came out mechanically unstable. These values are for it undistorted.", "Through its 6 S, Bi1 shares edges with 5 Bi and 3 Sn, and corners with 4 Bi (Bi–S–Bi 123 to 156°) and 3 Sn. Through its 7 S, Bi2 shares faces with 2 Bi, edges with 3 Bi and 3 Sn, and corners with 4 Bi and 4 Sn. Through its 6 S, Sn1 shares edges with 6 Bi and 2 Sn, and corners with 6 Bi. Through its 6 S, Sn2 shares edges with 6 Bi and 2 Sn, and corners with 8 Bi.", "Another structure of this formula, one built by analogy with a form of PbBi₂S₄, in space group Pnma, lies 23 meV per atom below the crystal. That structure has a formation energy of −0.452 eV per atom and 24.7 Å³ per atom, and is listed with 28 atoms in its primitive cell. On its own mesh of k-points, that structure's gap is 0.9 eV in r²SCAN+rVV10 (a full calculation, which looks between those k-points, may find it up to 1 eV narrower, or closed).", "No moments survive from a start with parallel spins.", "The band gap is indirect, from a point near k = (0.9, 0, −0.39) to Γ. The least direct gap lies at the zone-boundary point k = (1, 0, −0.5). Here k is in the reciprocal axes of the conventional cell."], "on_the_method": {"known_error": "On compounds with a large volume per atom in our tests, it missed measured formation enthalpies by 0.06 eV per atom and volumes by 1.7% on average. Its competing phases and elements may have used any of our builds. Put on one zero, their energies agreed within 0.13 meV per atom in nine of ten, but about one magnetic run in fifty ended in another state."}}, "run_times": {"relaxation_and_ground_state": ["The learned potential PET-MAD, first guess at the structure, which DFT may not use (14 atoms): 18 s on 4 vCPUs (AMD EPYC).", "r²SCAN+rVV10 single point, 2 runs (14 atoms): 8 s (36 k-points, spin-polarised) and 9 s (135 k-points) on 16 vCPUs (AMD EPYC).", "r²SCAN+rVV10 single point (14 atoms, 40 k-points): 12 s on 4 vCPUs (AMD EPYC).", "r²SCAN+rVV10 relaxation, 2 runs (14 atoms): 10 s (64 k-points, 4 steps) and 12 s (36 k-points, 7 steps) on 16 vCPUs (AMD EPYC).", "r²SCAN+rVV10 single point with band energies, 3 runs (14 atoms, 100 k-points): from 8 s (bands at 11 k-points) to 17 s (bands at 126 k-points) on 16 vCPUs (AMD EPYC), summing to 35 s.", "r²SCAN+rVV10+SOC single point with band energies, 2 runs (14 atoms, 40 k-points): 13 s (bands at 10 k-points) and 14 s (with a search for the band edges over many further k-points) on 16 vCPUs (AMD EPYC).", "Together these used 29 vCPU-minutes."]}}